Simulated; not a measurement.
{"formula": "Cd3Zn2TeSe4", "space_group": "Imm2", "property": "infrared spectrum", "method": {"name": "r²SCAN+rVV10, from the harmonic vibrations at Γ and the Born charges, with the response to a field in r²SCAN", "program": "dft", "known_error": "In our tests of r²SCAN on 200 measured infrared and Raman lines of 41 crystals, half of the frequencies were within 1.6% and nine in ten within 7%, soft ones worst, but no intensity was compared with a measurement."}, "notes": ["By symmetry, the optical modes are 4A2, seen in Raman spectra alone; and 9A1 + 5B1 + 9B2, seen in both Raman and infrared spectra.", "Only a few kinds of bond are examined in naming a mode's motion, so it may also stretch others.", "The lines are at their harmonic, transverse frequencies. Stability away from Γ wasn't calculated. Intensities are areas, averaged over directions and for a mole of the formula as it's written. A relative one has the largest as 100, and is null where symmetry forbids the line. Brackets give the direction of the field that is absorbed. Only the main shares of the kinetic energy are given.", "The values leave out spin–orbit coupling.", "The remaining notes are on the crystal's structure and ground state.", "Without spin–orbit coupling, a narrow gap in r²SCAN+rVV10 of a compound of Sb, Te, Hg or Tl can be too wide as well as too narrow."], "caution": "Some of these results are doubtful; see the notes after them.", "values": {"infrared_active_lines": 23, "strongest_line_cm-1": 177, "its_intensity_km_per_mol": 309, "total_intensity_km_per_mol": 1632, "highest_polar_longitudinal_frequency_cm-1": 230, "lines": [{"frequency_cm-1": 29, "symmetry": "B1 (∥ a)", "relative_intensity": 0, "raman_active": true, "kinetic_energy": "Cd 52%, Te 34%"}, {"frequency_cm-1": 35, "symmetry": "A2", "relative_intensity": null, "raman_active": true, "kinetic_energy": "Cd 64%, Se 34%"}, {"frequency_cm-1": 45, "symmetry": "B1 (∥ a)", "relative_intensity": 0, "raman_active": true, "kinetic_energy": "Se 40%, Zn 30%, Cd 30%"}, {"frequency_cm-1": 47, "symmetry": "B2 (∥ b)", "relative_intensity": 0, "raman_active": true, "kinetic_energy": "Cd 69%, Se 18%"}, {"frequency_cm-1": 52, "symmetry": "A1 (∥ c)", "relative_intensity": 0, "raman_active": true, "kinetic_energy": "Cd 47%, Te 19%, Se 19%"}, {"frequency_cm-1": 63, "symmetry": "A2", "relative_intensity": null, "raman_active": true, "kinetic_energy": "Zn 61%, Se 36%"}, {"frequency_cm-1": 66, "symmetry": "B2 (∥ b)", "relative_intensity": 0, "raman_active": true, "kinetic_energy": "Cd 48%, Se 29%, Zn 20%"}, {"frequency_cm-1": 76, "symmetry": "A1 (∥ c)", "relative_intensity": 0, "raman_active": true, "kinetic_energy": "Zn 45%, Se 32%, Cd 23%"}, {"frequency_cm-1": 106, "symmetry": "B2 (∥ b)", "relative_intensity": 1, "raman_active": true, "kinetic_energy": "Se 35%, Cd 32%, Zn 22%"}, {"frequency_cm-1": 106, "symmetry": "A1 (∥ c)", "relative_intensity": 0, "raman_active": true, "kinetic_energy": "Cd 50%, Se 30%, Zn 18%"}, {"frequency_cm-1": 135, "symmetry": "A1 (∥ c)", "relative_intensity": 6, "raman_active": true, "kinetic_energy": "Cd 61%, Zn 17%"}, {"frequency_cm-1": 149, "symmetry": "B1 (∥ a)", "relative_intensity": 34, "raman_active": true, "kinetic_energy": "Te 50%, Cd 49%"}, {"frequency_cm-1": 151, "symmetry": "A1 (∥ c)", "relative_intensity": 16, "raman_active": true, "kinetic_energy": "Te 50%, Cd 29%"}, {"frequency_cm-1": 158, "symmetry": "B2 (∥ b)", "relative_intensity": 55, "raman_active": true, "kinetic_energy": "Te 54%, Cd 36%"}, {"frequency_cm-1": 165, "symmetry": "B2 (∥ b)", "relative_intensity": 4, "raman_active": true, "kinetic_energy": "Zn 50%, Cd 28%, Se 20%"}, {"frequency_cm-1": 167, "symmetry": "A1 (∥ c)", "relative_intensity": 35, "raman_active": true, "kinetic_energy": "Se 79%, Cd 17%"}, {"frequency_cm-1": 175, "symmetry": "A2", "relative_intensity": null, "raman_active": true, "kinetic_energy": "Se 64%, Cd 30%"}, {"frequency_cm-1": 177, "symmetry": "B1 (∥ a)", "relative_intensity": 100, "raman_active": true, "kinetic_energy": "Se 61%, Cd 30%"}, {"frequency_cm-1": 184, "symmetry": "A1 (∥ c)", "relative_intensity": 86, "raman_active": true, "kinetic_energy": "Se 58%, Cd 28%"}, {"frequency_cm-1": 184, "symmetry": "B2 (∥ b)", "relative_intensity": 51, "raman_active": true, "kinetic_energy": "Se 78%, Cd 18%"}, {"frequency_cm-1": 185, "symmetry": "B1 (∥ a)", "relative_intensity": 42, "raman_active": true, "kinetic_energy": "Se 54%, Zn 43%", "motion": "stretches Zn–Se"}, {"frequency_cm-1": 188, "symmetry": "B2 (∥ b)", "relative_intensity": 0, "raman_active": true, "kinetic_energy": "Se 65%, Cd 22%"}, {"frequency_cm-1": 189, "symmetry": "A2", "relative_intensity": null, "raman_active": true, "kinetic_energy": "Se 65%, Zn 32%", "motion": "stretches Zn–Se"}, {"frequency_cm-1": 203, "symmetry": "B2 (∥ b)", "relative_intensity": 58, "raman_active": true, "kinetic_energy": "Se 48%, Zn 47%", "motion": "stretches Zn–Se"}, {"frequency_cm-1": 204, "symmetry": "A1 (∥ c)", "relative_intensity": 7, "raman_active": true, "kinetic_energy": "Se 66%, Zn 30%", "motion": "stretches Zn–Se"}, {"frequency_cm-1": 211, "symmetry": "B2 (∥ b)", "relative_intensity": 14, "raman_active": true, "kinetic_energy": "Se 63%, Zn 29%", "motion": "stretches Zn–Se"}, {"frequency_cm-1": 220, "symmetry": "A1 (∥ c)", "relative_intensity": 19, "raman_active": true, "kinetic_energy": "Se 56%, Zn 40%", "motion": "stretches Zn–Se"}]}, "structure": {"cell": {"a": 4.215, "b": 21.477, "c": 5.929}, "sites": [["Cd", "2a", 0, 0, 0], ["Cd", "4d", 0, 0.3863, 0.0332], ["Zn", "4d", 0, 0.2042, 0.0311], ["Te", "2b", 0, 0.5, 0.804], ["Se", "4d", 0, 0.1101, 0.8001], ["Se", "4d", 0, 0.2904, 0.7558]], "relaxed_in": "r²SCAN+rVV10", "starting_structure": "a calculated one, made by putting other elements into a structure from the Materials Project or the Crystallography Open Database and relaxing it with the learned potential PET-OMat"}, "ground_state": {"method": "r²SCAN+rVV10", "program": "dft", "energy_above_hull_meV_per_atom": 29, "magnetic_order": "none"}, "notes_on_the_results": {"notes": ["The second strongest line, at 184 cm⁻¹, is 86% as strong as the strongest, so a small error could make them change places.", "The Born charges, as means over directions and each element's atoms, are 2.19 for Cd, 2.17 for Zn, −1.94 for Te and −2.24 for Se."]}, "run_times": {"this_property": ["r²SCAN+rVV10 finite-difference Γ-point phonons with their ground state (10 atoms, 80 k-points): 1.9 min on 16 vCPUs (AMD EPYC).", "r²SCAN DFPT permittivity and Born charges with their ground state (10 atoms, 80 k-points, further k-points of its own for the field's response): 2.6 min on 4 vCPUs (Intel Xeon 6975P-C).", "Together these used 42 vCPU-minutes."]}}